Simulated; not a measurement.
{"title": "BCl₃(g) + H* → BCl₂* + HCl(g), at a surface Si atom on H-covered Si(001)-2×1", "sort": "exchange with a surface group", "process": "epitaxy on Si from the vapour, or its doping, pretreatment or contamination", "equation": "BCl₃(g) + H* → BCl₂* + HCl(g)", "surface": "H-covered Si(001)-2×1: rows of dimers, eight to a cell. Each dangling bond bears H. The site is a surface Si atom. In the equation, * marks a group on the surface.", "molecules": ["boron trichloride"], "series": [{"series": "exchange with a surface group, as the reaction changes (crystal: Si; face: (001)-2×1; cover of the other sites: H; at a surface Si atom)", "what_changes": "the reaction", "here": "BCl₃(g) + H* → BCl₂* + HCl(g)"}, {"series": "exchange with a surface group, as the crystal changes (reaction: BCl₃(g) + H* → BCl₂* + HCl(g); face: (001)-2×1; cover of the other sites: H)", "what_changes": "the crystal", "here": "Si, at a surface Si atom"}, {"series": "exchange with a surface group, as the face changes (reaction: BCl₃(g) + H* → BCl₂* + HCl(g); crystal: Si; cover of the other sites: H)", "what_changes": "the face", "here": "(001)-2×1, at a surface Si atom"}, {"series": "exchange with a surface group, as the site's atoms change (reaction: BCl₃(g) + H* → BCl₂* + HCl(g); crystal: Si; face: (001)-2×1; cover of the other sites: H)", "what_changes": "the site's atoms", "here": "at a surface Si atom"}], "method": {"slab": "The slab has 7 atomic layers, and was built at the bulk's r²SCAN+rVV10 lattice constants. Its lowest two layers are held, as is the underside's ending of H. The top's reconstruction and cover were chosen, and weren't tested against others. For this record DFT relaxed all but the 64 held atoms of the slab's 160 (Si₁₁₂H₄₈), in a periodic cell of 15.37 by 15.37 Å at 90° (2.36 nm²) that is 25 Å high.", "dft": "Plane-wave PAW DFT in our DFT code, with a cutoff of 510 eV (around which the plane waves fade out), the single k-point (0.25, 0.25), Gaussian smearing of 0.02 eV and a dipole correction. Each gas is one molecule in a box, at the same cutoff. Structures were converged on r²SCAN+rVV10's own forces, to 0.03 eV/Å unless a doubt says otherwise, by our optimiser, in which a learned potential only chooses the next point. Each energy is then a single point with a search for lower electronic states, magnetic ones included. The values in HSE06-D3(BJ), rev-vdW-DF2, RPBE and ωB97M-V are such single points on r²SCAN+rVV10's structures, and not those methods' own minima or saddles. RPBE has no dispersion term, so can put a state that dispersion binds, as it does a large adsorbed molecule, far too high.", "search": "Paths were searched with the potential PET-MAD (PET-MAD-S 1.6, learned from r²SCAN without spin), with D3(BJ) added. From 1 choice of reacting atoms it relaxed 97 poses with the bonds half made, tried to climb from 3 of them to saddles, and drove the bonds from 10 other starts, and found 13 paths, repeats included. 4 of the lowest paths were then tried in DFT. The record gives one that runs downhill from the gas if there is one, and otherwise the lowest, preferring those without side reactions. Each saddle has a negative curvature in DFT, and was followed down on both sides. A lower path, or another reaction altogether, may exist. Any barrier between the gas and the path's start wasn't searched for in DFT.", "clusters": "A value “on a cluster” is the slab's in ωB97M-V, plus the named method's less ωB97M-V's on H10BCl3Si4, which is cut from each structure around the reacting atoms, with H on its 8 cut bonds. A gas is its own cluster. Those runs are our DFT code's, all-electron and scalar-relativistic, with the functionals in x2c-TZVPPall with added diffuse functions, and with no counterpoise correction. CCSD(T) is on restricted Hartree–Fock orbitals, with a frozen core and frozen natural orbitals, in x2c-TZVPPall, and MP2 adds the step to x2c-QZVPPall with diffuse functions, without extrapolating. Whatever the cluster leaves out, such as most of a molecule's binding by dispersion, stays the hybrid's. As a test of the cut, the change from r²SCAN+rVV10 to ωB97M-V in the barrier differs by 0.04 eV between cluster and slab, or 3% of that value.", "zero_point_terms": "They are harmonic, from the vibrations of 10 atoms at and around the reacting bonds, with all the others held. Each is for r²SCAN+rVV10's own states, and needn't suit a method whose value is between others.", "warnings": "The optimiser's points go through the program's interface for dynamics, which can warn of a trajectory's energy whenever the search jumps to an unrelated structure. A real change of electronic state at a given structure shows against its single point, and is then listed as a doubt."}, "known_errors": ["This sort of step hasn't been checked against measurements. Where 17 of our saddles' energies from the gas were set against experiments, mostly for small molecules on silicon and metals, r²SCAN+rVV10 was off by 0.38 eV on average (70% of their mean size), and too low in 16. On the same structures the error was 0.30 eV (55%) in rev-vdW-DF2, 0.28 eV (51%) in RPBE.", "In 94 random steps of this kind, a second search with two to four times the tries found a path more than 0.1 eV lower, or one with no barrier, in 6, where barriers averaged 1.0 eV. Six slower ones hadn't ended, and neither search can find a mechanism that wasn't among its routes.", "On our structures, mostly of non-metals, VASP's single points repeated 133 of r²SCAN+rVV10's barriers to 0.008 eV on average (1% of their mean size), and 159 reaction energies to 0.012 eV (1%). A finer k-mesh moved such values by under 0.01 eV on average (under 1%), and by 0.17 eV at most.", "Energies are electronic ones, extrapolated to no smearing, with no zero-point, thermal or entropy terms and no spin–orbit coupling. They hold for this slab and coverage, and the slab's size wasn't varied for this case."], "reacting_bonds": {"site_and_mechanism": "the two bonds swap partners", "bonds_to_form": ["B161–Si11", "Cl162–H159"], "bonds_to_break": ["Si11–H159"], "bonds_free_to_break_or_stay": ["B161–Cl162"]}, "outcome": "One saddle was found on the path.", "values": [{"quantity": "barrier", "definition": "The energy of the saddle less that of the path's start.", "eV": {"r²SCAN+rVV10": 1.45, "CCSD(T) on a cluster": 1.72, "HSE06-D3(BJ)": 1.45, "rev-vdW-DF2": 1.38, "RPBE": 1.75, "ωB97M-V": 1.74}, "agreement": "The slab's 4 methods with dispersion span 0.36 eV, or 25% of r²SCAN+rVV10's value.", "zero_point_term_to_add_eV": {"r²SCAN+rVV10": -0.07}}, {"quantity": "saddle's energy from the gas", "definition": "The energy of the saddle less that of the reactants apart. It's negative where the saddle lies below the gas's level.", "eV": {"r²SCAN+rVV10": 1.19, "CCSD(T) on a cluster": 1.4, "HSE06-D3(BJ)": 1.1, "rev-vdW-DF2": 1.12, "RPBE": 1.95, "ωB97M-V": 1.42}, "agreement": "The slab's 4 methods with dispersion agree on the sign, and span 0.32 eV, or 27% of r²SCAN+rVV10's value. RPBE, without dispersion, has the same sign as r²SCAN+rVV10.", "zero_point_term_to_add_eV": {"r²SCAN+rVV10": -0.06}}, {"quantity": "reverse barrier", "definition": "The energy of the saddle less that of the path's end.", "eV": {"r²SCAN+rVV10": 0.79, "CCSD(T) on a cluster": 1.09, "HSE06-D3(BJ)": 0.86, "rev-vdW-DF2": 0.75, "RPBE": 0.93, "ωB97M-V": 1.07}, "agreement": "The slab's 4 methods with dispersion span 0.32 eV, or 41% of r²SCAN+rVV10's value.", "zero_point_term_to_add_eV": {"r²SCAN+rVV10": -0.05}}, {"quantity": "largest rise", "definition": "Each method's own largest rise from one state to a later one, between the reactants and the products, among the states that it calculated. In r²SCAN+rVV10 it's from the path's start to the saddle.", "eV": {"r²SCAN+rVV10": 1.45, "CCSD(T) on a cluster": 1.72, "HSE06-D3(BJ)": 1.45, "rev-vdW-DF2": 1.38, "RPBE": 1.95, "ωB97M-V": 1.74}, "agreement": "The slab's 4 methods with dispersion span 0.36 eV, or 25% of r²SCAN+rVV10's value.", "zero_point_term_to_add_eV": {"r²SCAN+rVV10": -0.07}}, {"quantity": "adsorption energy", "definition": "The energy of the path's start less that of the reactants apart. It's negative where the gas binds, before it reacts. Only places near the reacting sites were searched.", "eV": {"r²SCAN+rVV10": -0.26, "CCSD(T) on a cluster": -0.31, "HSE06-D3(BJ)": -0.36, "rev-vdW-DF2": -0.26, "RPBE": 0.2, "ωB97M-V": -0.32}, "agreement": "The slab's 4 methods with dispersion agree on the sign, and span 0.10 eV, or 38% of r²SCAN+rVV10's value. RPBE, without dispersion, has the opposite sign to r²SCAN+rVV10.", "zero_point_term_to_add_eV": {"r²SCAN+rVV10": 0.01}}, {"quantity": "reaction energy", "definition": "The energy of the products apart less that of the reactants apart. It's negative where the step releases energy. The surface after was relaxed from this path's end, and may not be in its lowest form.", "eV": {"r²SCAN+rVV10": 0.59, "CCSD(T) on a cluster": 0.49, "HSE06-D3(BJ)": 0.43, "rev-vdW-DF2": 0.53, "RPBE": 0.83, "ωB97M-V": 0.55}, "agreement": "The slab's 4 methods with dispersion agree on the sign, and span 0.16 eV, or 27% of r²SCAN+rVV10's value. RPBE, without dispersion, has the same sign as r²SCAN+rVV10.", "zero_point_term_to_add_eV": {"r²SCAN+rVV10": -0.05}}, {"quantity": "reaction energy before anything leaves", "definition": "The energy of the path's end less that of the reactants apart.", "eV": {"r²SCAN+rVV10": 0.4, "CCSD(T) on a cluster": 0.31, "HSE06-D3(BJ)": 0.23, "rev-vdW-DF2": 0.37, "RPBE": 1.02, "ωB97M-V": 0.35}, "agreement": "The slab's 4 methods with dispersion agree on the sign, and span 0.17 eV, or 42% of r²SCAN+rVV10's value. RPBE, without dispersion, has the same sign as r²SCAN+rVV10.", "zero_point_term_to_add_eV": {"r²SCAN+rVV10": -0.01}}, {"quantity": "desorption energy of what leaves", "definition": "The energy of the products apart less that of the path's end. It includes the surface's relaxation afterwards, and no barrier to it was searched for.", "eV": {"r²SCAN+rVV10": 0.18, "CCSD(T) on a cluster": 0.18, "HSE06-D3(BJ)": 0.2, "rev-vdW-DF2": 0.16, "RPBE": -0.19, "ωB97M-V": 0.2}, "agreement": "The slab's 4 methods with dispersion agree on the sign, and span 0.04 eV, or 22% of r²SCAN+rVV10's value. RPBE, without dispersion, has the opposite sign to r²SCAN+rVV10.", "zero_point_term_to_add_eV": {"r²SCAN+rVV10": -0.03}}], "rate_constants": {"about": "log₁₀ of rates in s⁻¹ over one saddle at one site, by harmonic transition-state theory. Each takes its method's energies, and r²SCAN+rVV10's quantum vibrations of the atoms that the zero-point terms cover, with those under 50 cm⁻¹ raised to that. The spread is that of the methods with dispersion. It isn't the whole error, since tunnelling, other paths, anharmonic motion and the other atoms' entropy are left out. None is given where a barrier is too low for the theory, or from a molecule that the method binds by under 3kT. They haven't been checked against measurements, and aren't rates of growth or etching.", "tables": [{"of": "From the gas over the saddle. It's for a free site and an ideal gas at 1 Torr, and holds while adsorbed molecules mostly desorb again. None is given where they would mostly fill the site.", "rates": [{"celsius": 400, "log10_per_second": {"r²SCAN+rVV10": -6.9, "CCSD(T) on a cluster": -8.5, "HSE06-D3(BJ)": -6.2, "rev-vdW-DF2": -6.4, "RPBE": -12.6, "ωB97M-V": -8.6}, "spread_in_decades": 2.4}, {"celsius": 600, "log10_per_second": {"r²SCAN+rVV10": -4.7, "CCSD(T) on a cluster": -6.0, "HSE06-D3(BJ)": -4.2, "rev-vdW-DF2": -4.3, "RPBE": -9.1, "ωB97M-V": -6.1}, "spread_in_decades": 1.9}, {"celsius": 800, "log10_per_second": {"r²SCAN+rVV10": -3.3, "CCSD(T) on a cluster": -4.3, "HSE06-D3(BJ)": -2.9, "rev-vdW-DF2": -3.0, "RPBE": -6.9, "ωB97M-V": -4.4}, "spread_in_decades": 1.5}, {"celsius": 1000, "log10_per_second": {"r²SCAN+rVV10": -2.3, "CCSD(T) on a cluster": -3.2, "HSE06-D3(BJ)": -2.0, "rev-vdW-DF2": -2.0, "RPBE": -5.3, "ωB97M-V": -3.2}, "spread_in_decades": 1.2}]}, {"of": "From the path's start over the saddle. The molecule can desorb instead, so this doesn't rank gases by how readily they react.", "rates": [{"celsius": 400, "log10_per_second": {"r²SCAN+rVV10": 1.9, "CCSD(T) on a cluster": -0.1, "HSE06-D3(BJ)": 1.9, "rev-vdW-DF2": 2.4, "RPBE": null, "ωB97M-V": -0.3}, "spread_in_decades": 2.7}, {"celsius": 600, "log10_per_second": {"r²SCAN+rVV10": 4.3, "CCSD(T) on a cluster": 2.7, "HSE06-D3(BJ)": 4.3, "rev-vdW-DF2": 4.7, "RPBE": null, "ωB97M-V": 2.6}, "spread_in_decades": 2.1}, {"celsius": 800, "log10_per_second": {"r²SCAN+rVV10": null, "CCSD(T) on a cluster": 4.5, "HSE06-D3(BJ)": 5.8, "rev-vdW-DF2": null, "RPBE": null, "ωB97M-V": 4.4}}, {"celsius": 1000, "log10_per_second": {"r²SCAN+rVV10": null, "CCSD(T) on a cluster": null, "HSE06-D3(BJ)": 6.8, "rev-vdW-DF2": null, "RPBE": null, "ωB97M-V": null}}]}]}, "states": {"about": "All of these are r²SCAN+rVV10's, unless a key names another method. An atom's number is its place in the cell, and a bonded neighbour is any atom within about 1.3 times the sum of the covalent radii, which at a saddle can be a mere contact. Energies count from the surface before the step, with any arriving gas far away. An imaginary wavenumber is from DFT's curvature along a direction that the optimiser's model gave, so its size is a lower limit. Stiff vibrations are the harmonic ones above 1300 cm⁻¹, of the atoms around the reacting bonds alone. Bader's charges are left out where their basins were doubtful, and on a slab with covalent bonds between like atoms, where their signs can mislead. Löwdin's are on another scale, and are too positive by the electrons that their orbitals miss, as their mean shows. A slab's gap and edges are those of the whole thin slab at its k-points, surface states and underside included, so they aren't the material's own. Those points omit Γ, so they can overstate even the slab's gap, and serve only to compare states. Where a molecule has no bound empty level, its LUMO is a state of its box. The dipole is the whole cell's, and is positive where its positive end is on top.", "in_order": [{"state": "the surface before the step", "is": "a minimum", "lengths_Å": {"Si11–H159": 1.49}, "stiff_vibrations_per_cm": [2154, 2161], "bonded_neighbours_Å": {"Si11": "H159 1.49, Si27 2.36, Si23 2.36, Si12 2.41", "H159": "Si11 1.49"}, "loewdin_charges_e": {"Si11": 0.15, "H159": -0.04, "mean of all atoms": 0.04}, "gap_eV": {"r²SCAN+rVV10": 1.98, "HSE06-D3(BJ)": 2.43}, "band_edges_from_the_vacuum_eV": {"r²SCAN+rVV10": {"highest_filled": -5.37, "lowest_empty": -3.4}, "HSE06-D3(BJ)": {"highest_filled": -5.62, "lowest_empty": -3.19}}, "dipole_e_Å": 0.21}, {"state": "the arriving gas", "is": "a molecule of BCl₃", "lengths_Å": {"B161–Cl162": 1.74}, "bonded_neighbours_Å": {"B161": "Cl162 1.74, Cl163 1.74, Cl164 1.74", "Cl162": "B161 1.74"}, "loewdin_charges_e": {"B161": 0.2, "Cl162": 0.01, "mean of all atoms": 0.06}, "homo_lumo_gap_eV": {"r²SCAN+rVV10": 5.6, "HSE06-D3(BJ)": 6.52}}, {"state": "the path's start", "is": "a minimum", "energy_eV": -0.26, "lengths_Å": {"B161–Si11": 3.92, "Cl162–H159": 3.04, "Si11–H159": 1.49, "B161–Cl162": 1.74}, "stiff_vibrations_per_cm": [2156, 2173], "bonded_neighbours_Å": {"Si11": "H159 1.49, Si23 2.35, Si27 2.35, Si12 2.41", "H159": "Si11 1.49", "B161": "Cl162 1.74, Cl164 1.74, Cl163 1.74", "Cl162": "B161 1.74"}, "loewdin_charges_e": {"Si11": 0.16, "H159": -0.07, "B161": 0.18, "Cl162": 0.02, "mean of all atoms": 0.04}, "gap_eV": {"r²SCAN+rVV10": 1.97, "HSE06-D3(BJ)": 2.43}, "dipole_e_Å": 0.2}, {"state": "the saddle", "is": "a saddle", "energy_eV": 1.19, "lengths_Å": {"B161–Si11": 2.16, "Cl162–H159": 1.57, "Si11–H159": 1.9, "B161–Cl162": 2.33}, "angles_deg": {"H159–Si11–B161": 41, "Cl162–B161–Si11": 101, "Si11–H159–Cl162": 177, "B161–Cl162–H159": 37}, "imaginary_wavenumber_per_cm": 678, "stiff_vibrations_per_cm": [1421, 2178], "bonded_neighbours_Å": {"Si11": "H159 1.90, B161 2.16, Si27 2.37, Si23 2.37, Si12 2.40", "H159": "B161 1.44, Cl162 1.57, Si11 1.90", "B161": "H159 1.44, Cl164 1.76, Cl163 1.77, Cl162 2.33, Si11 2.16", "Cl162": "H159 1.57, B161 2.33"}, "loewdin_charges_e": {"Si11": 0.18, "H159": 0.21, "B161": -0.01, "Cl162": -0.22, "mean of all atoms": 0.04}, "gap_eV": {"r²SCAN+rVV10": 1.96, "HSE06-D3(BJ)": 2.42}, "dipole_e_Å": -0.15}, {"state": "the path's end", "is": "a minimum", "energy_eV": 0.4, "lengths_Å": {"B161–Si11": 2.01, "Cl162–H159": 1.29, "Si11–H159": 3.58, "B161–Cl162": 3.32}, "stiff_vibrations_per_cm": [2085, 2812], "bonded_neighbours_Å": {"Si11": "B161 2.01, Si23 2.35, Si27 2.37, Si12 2.41", "H159": "Cl162 1.29", "B161": "Cl163 1.75, Cl164 1.75, Si11 2.01", "Cl162": "H159 1.29"}, "loewdin_charges_e": {"Si11": 0.14, "H159": 0.26, "B161": -0.01, "Cl162": -0.17, "mean of all atoms": 0.04}, "gap_eV": {"r²SCAN+rVV10": 1.97, "HSE06-D3(BJ)": 2.43}, "dipole_e_Å": 0.04}, {"state": "the surface after the step", "is": "a minimum", "lengths_Å": {"B161–Si11": 2.0}, "stiff_vibrations_per_cm": [2160], "bonded_neighbours_Å": {"Si11": "B161 2.00, Si23 2.35, Si27 2.37, Si12 2.41", "B161": "Cl164 1.75, Cl163 1.75, Si11 2.00"}, "loewdin_charges_e": {"Si11": 0.14, "B161": -0.01, "mean of all atoms": 0.04}, "gap_eV": {"r²SCAN+rVV10": 1.97, "HSE06-D3(BJ)": 2.43}, "band_edges_from_the_vacuum_eV": {"r²SCAN+rVV10": {"highest_filled": -5.44, "lowest_empty": -3.47}, "HSE06-D3(BJ)": {"highest_filled": -5.69, "lowest_empty": -3.26}}, "dipole_e_Å": 0.12}, {"state": "the leaving gas", "is": "a molecule of HCl", "lengths_Å": {"Cl162–H159": 1.28}, "stiff_vibrations_per_cm": [2974], "bonded_neighbours_Å": {"H159": "Cl162 1.28", "Cl162": "H159 1.28"}, "loewdin_charges_e": {"H159": 0.28, "Cl162": -0.19, "mean of all atoms": 0.05}, "homo_lumo_gap_eV": {"r²SCAN+rVV10": 7.77, "HSE06-D3(BJ)": 8.29}}]}, "structures": {"about": "Positions in Å of the reacting groups and the atoms that hold them, with the vacuum along +z. The slab is periodic in its plane, so two bonded atoms may be printed a cell apart. The minima and saddles are r²SCAN+rVV10's.", "the path's start": "Si11 8.41 7.68 14.97; Si12 10.81 7.69 14.99; Si23 7.80 5.76 13.75; Si27 7.79 9.62 13.78; H159 7.87 7.63 16.36; B161 7.06 8.82 18.47; Cl162 6.73 7.26 19.15; Cl163 5.80 9.70 17.63; Cl164 8.64 9.54 18.65", "the saddle": "Si11 8.48 7.71 14.95; Si12 10.87 7.67 14.97; Si23 7.78 5.76 13.80; Si27 7.80 9.65 13.76; H159 7.99 6.92 16.61; B161 7.77 8.30 16.90; Cl162 7.68 6.24 17.99; Cl163 6.10 8.87 16.90; Cl164 9.01 9.21 17.77", "the path's end": "Si11 8.40 7.67 15.00; Si12 10.81 7.70 14.96; Si23 7.80 5.75 13.77; Si27 7.80 9.61 13.77; H159 10.58 6.58 17.62; B161 7.63 7.78 16.84; Cl162 9.84 5.72 18.23; Cl163 6.28 6.76 17.30; Cl164 8.20 8.98 17.98"}, "run_times": ["relaxations with the learned potential PET-MAD and D3(BJ) (160 atoms): 26 s on 8 vCPUs (AMD EPYC).", "search for the step's paths with the learned potential PET-MAD and D3(BJ) (164 atoms): 2,824 s on 16 vCPUs (AMD EPYC).", "r²SCAN+rVV10 relaxation in our DFT code, with the learned potential PET-MAD choosing the steps, 4 runs (160 to 164 atoms): 40 to 176 s each on 16 vCPUs (AMD EPYC, Intel Xeon).", "r²SCAN+rVV10 single point in our DFT code, with a search for lower electronic states, 7 runs (160 to 164 atoms): 107 to 229 s each on 16 vCPUs (AMD EPYC, Intel Xeon).", "r²SCAN+rVV10 relaxation of a molecule in our DFT code, with the learned potential PET-MAD choosing the steps, 2 runs (2 to 4 atoms): 14 to 17 s each on 8 vCPUs (AMD EPYC).", "r²SCAN+rVV10 single point of a molecule in our DFT code, with a search for lower electronic states, 2 runs (2 to 4 atoms): 12 to 15 s each on 8 vCPUs (AMD EPYC).", "r²SCAN+rVV10 search for saddles and their ends in our DFT code, with the learned potential PET-MAD choosing the steps (164 atoms): 836 s on 16 vCPUs (AMD EPYC).", "rev-vdW-DF2 single point of a molecule in our DFT code, with a search for lower electronic states, 2 runs (2 to 4 atoms): 9 to 17 s each on 8 vCPUs (AMD EPYC).", "RPBE single point of a molecule in our DFT code, with a search for lower electronic states, 2 runs (2 to 4 atoms): 5 to 9 s each on 8 vCPUs (AMD EPYC).", "HSE06-D3(BJ) single point of a molecule in our DFT code, with a search for lower electronic states, 2 runs (2 to 4 atoms): 10 to 21 s each on 8 vCPUs (AMD EPYC).", "ωB97M-V single point of a molecule in our DFT code, with a search for lower electronic states, 2 runs (2 to 4 atoms): 22 to 33 s each on 8 vCPUs (AMD EPYC).", "rev-vdW-DF2 single point in our DFT code, with a search for lower electronic states (160 atoms): 52 s on 16 vCPUs (AMD EPYC).", "RPBE single point in our DFT code, with a search for lower electronic states (160 atoms): 42 s on 16 vCPUs (AMD EPYC).", "HSE06-D3(BJ) single point in our DFT code, with a search for lower electronic states (160 atoms): 21 s on one H200.", "ωB97M-V single point in our DFT code, with a search for lower electronic states (160 atoms): 59 s on one H100.", "rev-vdW-DF2 single points on 4 structures in our DFT code, with a search for lower electronic states (164 atoms): 799 s on 16 vCPUs (Intel Xeon).", "RPBE single points on 4 structures in our DFT code, with a search for lower electronic states (164 atoms): 287 s on 16 vCPUs (AMD EPYC).", "HSE06-D3(BJ) single points on 4 structures in our DFT code, with a search for lower electronic states (164 atoms): 77 s on one H200.", "ωB97M-V single points on 4 structures in our DFT code, with a search for lower electronic states (164 atoms): 265 s on one H200.", "r²SCAN+rVV10 force constants by finite differences in our DFT code, 5 runs (160 to 164 atoms): 325 to 636 s each on 16 vCPUs (AMD EPYC).", "r²SCAN+rVV10 force constants by finite differences in our DFT code, 2 runs (2 to 4 atoms): 30 to 60 s each on 8 vCPUs (AMD EPYC).", "single points of a molecule or a capped cluster in HSE06-D3(BJ), ωB97M-V, r²SCAN+rVV10, in a triple-zeta basis, in our DFT code, 7 runs (2 to 18 atoms): 3 to 14 s each on 8 vCPUs (AMD EPYC).", "CCSD(T) of a molecule or a capped cluster in a triple-zeta basis, with MP2 in a quadruple-zeta one, in our DFT code, 3 runs (2 to 14 atoms): 4 to 37 s each on 8 vCPUs (AMD EPYC).", "CCSD(T) of a molecule or a capped cluster in a triple-zeta basis, with MP2 in a quadruple-zeta one, in our DFT code, 4 runs (16 to 18 atoms): 62 to 76 s each on 16 vCPUs (AMD EPYC)."]}